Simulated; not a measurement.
{"formula": "C8H20Br4N2Pb", "space_group": "P2_1/c", "property": "refractive index and optical absorption", "method": {"name": "r²SCAN+rVV10 by independent particles, moved to HSE06's gap, without excitons, local fields, phonons or spin–orbit coupling", "program": "dft", "known_error": "In our tests on 54 crystals with direct gaps over 1.2 eV, it missed the refractive index measured below the gap by 3% on average, while Abbe numbers were about a quarter too high, and absorption near the edge was often only half the measured."}, "notes": ["Local fields would lower the index and the absorption most for light polarised perpendicular to its layers. In our tests on four layered semiconductors, that index less the one within the layers was 0.2 to 0.6 too high, so a large birefringence may be half the real one, and a small one many times too small or of the wrong sign. If p, d or f levels of Pb form a band edge, spin–orbit coupling mixes them, which can shrink the spread between polarisations.", "The onsets share the error of HSE06's gap. In our tests on ten halides of Tl or Pb, HSE06 without spin–orbit coupling missed the measured gap by 0.3 eV on average, either way.", "If this is a halide perovskite, its gap with the coupling is far too narrow: in our tests by 0.5 eV with germanium, and in static cubic cells by 1.1 to 2.1 with tin and 1.5 with lead.", "Coordinates of k are in the reciprocal axes of the conventional cell.", "The remaining notes are on the crystal's structure and ground state.", "Without spin–orbit coupling, the gap in r²SCAN+rVV10 of a halide of Tl or Pb is typically about 10% too narrow.", "With spin–orbit coupling a gap in r²SCAN+rVV10 is usually too narrow, so it needn't be nearer the real one than the gap without."], "caution": "Some of these results are doubtful; see the notes after them.", "values": {"refractive_index_at_long_wavelengths": 1.85, "electronic_permittivity": 3.41, "refractive_index_at_589_nm": 1.91, "refractive_index_at_589_nm_by_polarisation": {"nearly perpendicular to the bc plane": 1.86, "at 5° from c": 1.94, "along b": 1.94}, "birefringence_at_long_wavelengths": 0.05, "birefringence_at_589_nm": 0.074, "abbe_number": 15, "onset_of_direct_absorption_at_1_per_μm_eV": 3.24, "onset_above_band_gap_eV": 0.0, "onset_of_direct_absorption_at_10_per_μm_eV": 3.99, "direct_absorption_at_589_nm_per_μm": 0, "efficiency_of_an_ideal_solar_cell_0.5_μm_thick_by_direct_absorption_percent": 2.6}, "structure": {"cell": {"a": 11.909, "b": 8.15, "c": 8.235, "beta": 96.5}, "sites": [["N", "4e", 0.2035, 0.0803, 0.6221], ["H", "4e", 0.1184, 0.0579, 0.6119], ["H", "4e", 0.2158, 0.1973, 0.5783], ["H", "4e", 0.206, 0.5749, 0.9196], ["H", "4e", 0.2315, 0.0781, 0.7459], ["H", "4e", 0.2678, 0.6576, 0.1072], ["H", "4e", 0.3617, 0.1141, 0.4052], ["H", "4e", 0.3788, 0.6666, 0.7982], ["H", "4e", 0.4131, 0.1747, 0.6997], ["H", "4e", 0.4455, 0.7328, 0.9889], ["H", "4e", 0.4645, 0.5267, 0.2328], ["Pb", "2a", 0, 0, 0], ["C", "4e", 0.2613, 0.5475, 0.0313], ["C", "4e", 0.3759, 0.0112, 0.4917], ["C", "4e", 0.4336, 0.6267, 0.9065], ["C", "4e", 0.4523, 0.0719, 0.6415], ["Br", "4e", -0.0028, 0.685, 0.1864], ["Br", "4e", 0.2549, 0.0272, 0.0252]], "relaxed_in": "r²SCAN+rVV10", "starting_structure": "a measured one from the Crystallography Open Database"}, "ground_state": {"method": "r²SCAN+rVV10", "program": "dft", "energy_above_hull_meV_per_atom": 46, "magnetic_order": "none"}, "notes_on_the_results": {"notes": ["Every transition is moved up by 0.35 eV, which makes the least direct gap 3.24 eV, as in HSE06. That is also its band gap, to within 0.02 eV.", "The transition across r²SCAN+rVV10's least direct gap, at the zone-boundary point k = (0.5, 0, 0), is allowed: its Kane energy 2|p|²/m is 5.84 eV, as a mean over polarisations. That is summed over the 2 transitions within about 0.03 eV of the lowest.", "Some polarisation reaches 1 per μm at 3.24 eV, and at 4.32 eV all of them do, a spread of 1.09 eV. The first polarisation lies along c and the last nearly perpendicular to the bc plane, 88° apart.", "Up to 10 eV, the mean ε₂, smoothed by 0.1 eV, has peaks of 1.3 at 4.1 eV and 3.6 at 5.1 eV.", "Spin–orbit coupling, which is left out, narrows the least direct gap by 0.92 eV, and may move the onsets by as much. The Abbe number would be lower, with the edge so near to blue light. A solar cell's efficiency could be far from this one."]}, "run_times": {"this_property": ["HSE06 single point with band energies (70 atoms, 12 k-points, bands at 3 k-points): 33 s on 32 vCPUs (AMD EPYC).", "r²SCAN+rVV10 single point with independent-particle optics (70 atoms, 24 k-points, 12-point k-mesh for the optics, 286 bands, k·p interpolation between the k-points): 56 s on 16 vCPUs (AMD EPYC).", "r²SCAN+rVV10 single point with independent-particle optics (70 atoms, 24 k-points, 1 k-point for the optics, 102 empty bands): 43 s on 16 vCPUs (AMD EPYC).", "Together these used 44 vCPU-minutes."]}}